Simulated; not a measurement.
{"formula": "Y4Zr", "space_group": "I4/m", "property": "magnetic ground state among collinear orders", "method": {"name": "r²SCAN", "program": "dft", "known_error": "On metals with no moment on V to Ni or in an f shell in our tests, it told rightly whether a magnet has a net moment or is an antiferromagnet in 4 of 7, gave moments to 7 of 18 that have no magnetic order, and made weak magnets' moments several times too large. Its competing phases and elements may have used any of our builds. Put on one zero, their energies agreed within 0.13 meV per atom in nine of ten, but about one magnetic run in fifty ended in another state."}, "notes": ["The moments are spins alone, and a site's is that within a sphere whose radius is about 0.4 of its atom's shortest bond."], "caution": "Some of these results are doubtful; see the notes after them.", "values": {"magnetic_order": "ferromagnetic", "kind_of_order_is_decided_in_this_method": true, "net_moment_μB_per_formula_unit": 0.13, "magnetisation_T": 0.01, "site_moments_μB": {"Y": [0.08, 0.04], "Zr": -0.2}, "spin_polarisation_at_fermi_level_percent": -7, "list_of_orders_from_another_structure_or_filling": [{"order": "parallel spins (0.7 μB on Zr)", "energy_meV_per_magnetic_atom": 0}, {"order": "spins opposed in none of the Zr–Zr pairs at 4.95 Å and 1/4 at 6.11 Å (0.6 μB on Zr)", "energy_meV_per_magnetic_atom": 2.6}, {"order": "spins opposed in all of the Zr–Zr pairs at 4.95 Å and half at 6.11 Å (0.5 μB on Zr)", "energy_meV_per_magnetic_atom": 19.6}, {"order": "spins opposed in none of the Zr–Zr pairs at 4.95 Å and half at 6.11 Å (0.3 μB on Zr)", "energy_meV_per_magnetic_atom": 21}]}, "structure": {"cell": {"a": 7.855, "c": 4.981}, "sites": [["Y", "8h", 0.2063, 0.3965, 0], ["Zr", "2a", 0, 0, 0]], "relaxed_in": "r²SCAN", "starting_structure": "a calculated one from the Alexandria database"}, "ground_state": {"method": "r²SCAN", "program": "dft", "energy_above_hull_meV_per_atom": 136}, "notes_on_the_results": {"notes": ["By their coarse meshes of k-points, the list's energies can be several meV off.", "The runs in the list of orders had another structure, spin state or filling of the orbitals than the ground state, so their energies don't measure the coupling of its spins.", "The polarisation is averaged over about 0.1 eV, and is negative since it favours the minority spin.", "DFT often gives a metal weak moments that the real one lacks, so this one's may not be real.", "This is the lowest state found from six collinear starts. The list's distances and energies, per Zr, are from rougher runs with fewer k-points, on the structure to which parallel spins first relaxed. With the full k-points, the best other state, which has no moments, lies 46 meV per Zr higher. An order that turns over less often, as with two layers up and two down, or unevenly, as with one spin in four, lies closer to parallel spins, at +26 meV per Zr with the full k-points, but isn't counted as the best other state. Relaxing the crystal in its magnetic order failed or led to another order, so its structure is not its own minimum. The list leaves out the state without moments, which lies at +23.", "Parallel spins gain 31 meV per Zr by a distortion that changes the crystal's symmetry, to which an opposed order led.", "A distortion to a lower symmetry strains the crystal by up to 1.2% and shifts atoms by up to 0.05 Å, which is averaged out in the structure that is given.", "Another order, which lay 19.6 meV per Zr above parallel spins in the rougher runs, has no final run on this state's structure. So their lead may be smaller."]}}